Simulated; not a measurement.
{"formula": "Ni6ZnAl", "space_group": "P4/mmm", "property": "magnetocrystalline anisotropy and orbital moments", "method": {"name": "r²SCAN with spin–orbit coupling, in the projected form, by second variation, summed by tetrahedra, without the spins' canting", "program": "dft", "known_error": "On 20 ferromagnetic metals in our tests, given their measured structures and orders, it had the measured easy direction for 16 and the anisotropy constant within a factor of two for 10, but another order can reverse its sign. r²SCAN has no unique form for spins that can tilt. On 60 random magnets with small cells, in the DFT code but with smearing, older PAW data and coarser k-meshes, the spin–orbit part in its multicollinear form, which we trust less, differed from the projected form's by a median of 21%, and had the other sign for 6."}, "notes": ["The anisotropy is for 0 K, and includes the dipolar energy. We haven't tested the orbital moments against measurements.", "An element's sites are numbered as they come in the structure.", "The remaining notes are on the crystal's structure and ground state.", "r²SCAN can give a metal moments that are too large, or that the real one lacks, and can choose the wrong order."], "caution": "Some of these results are doubtful; see the notes after them.", "structure": {"cell": {"a": 3.528, "c": 7.067}, "sites": [["Ni", "1a", 0, 0, 0], ["Ni", "1b", 0, 0, 0.5], ["Ni", "4i", 0, 0.5, 0.2511], ["Zn", "1c", 0.5, 0.5, 0], ["Al", "1d", 0.5, 0.5, 0.5]], "relaxed_in": "r²SCAN", "starting_structure": "a calculated one from the Alexandria database"}, "values": {"anisotropy_constant_MJ_per_m3": 0.029, "anisotropy_energy_meV_per_magnetic_atom": 0.0026, "easy_axis": "c", "direction_is_clear_of_the_k_point_error": false, "spin_magnetisation_T": 0.31, "orbital_moments_μB": {"spins along c": {"Ni1": 0.037, "Ni2": 0.022, "Ni3": 0.026}, "spins along a": {"Ni1": 0.033, "Ni2": 0.02, "Ni3": 0.027}}}, "ground_state": {"method": "r²SCAN", "program": "dft", "energy_above_hull_meV_per_atom": 11, "magnetic_order": "ferromagnetic"}, "notes_on_the_results": {"notes": ["Spin–orbit coupling is added to the collinear state by second variation. In r²SCAN the spin moments within atomic spheres are Ni1 0.51, Ni2 0.41, Ni3 0.45, Al −0.03 μB.", "The easy axis comes out as c. Spins at right angles to it, along a, cost 0.0026 meV per magnetic atom more, so K = 0.0289 MJ/m³, to within about 0.0319 from the k-points and how they are summed. K is too near its error, so which direction is easier isn't settled.", "In meV per magnetic atom, the energy along a less that along c is made of +0.0027 from spin–orbit coupling in second variation with smearing, −0.0001 from removing the smearing and +0.0000 from the dipolar fields between the atoms (without a sample's shape). Half the change in each element's spin–orbit energy is Ni +0.0027, Zn −0.0002, Al +0.0000. That splits what two elements cause together equally between them, and would add up to the first part if second order were exact.", "Orbital moments are means over a site's atoms, projected on orthogonalised (Löwdin) atomic orbitals, in second variation, and positive where parallel to the atom's spin.", "The anisotropy field 2|K|/M would be 0.233 T and the hardness 0.61, but no field, magnetic hardness or energy product is given as a value, since K's sign isn't settled.", "The dipolar part is summed over the spin density of the run without spin–orbit coupling. It leaves out each atom's field on itself, taking an atom to be all the points that lie nearest to it.", "In its projected form, r²SCAN sees the spin density only along the direction that is being tested, so a tilt of the spins away from that direction has no exchange field. Symmetry lets the spins cant when they lie along some of these directions. The projected form leaves out the energy of that canting, which can exceed the whole anisotropy, and reverse its sign.", "The finest k-mesh has 3,456 points. The directions' energies are summed on it by tetrahedra, which have no smearing but converge more slowly with the k-mesh. The density, the spin and orbital moments and the elements' shares have a Gaussian smearing of 0.1 eV. The PAW data and the cutoff, of 528 eV, are the defaults of the DFT code."]}, "run_times": {"this_property": ["r²SCAN single point (8 atoms, 432 k-points, spin-polarised): 17 s on 4 vCPUs (Intel Xeon).", "NumPy and SciPy, dipolar sum over the spin density: 4 s on 4 vCPUs (Intel Xeon).", "r²SCAN single point with force-theorem magnetic anisotropy, continued from the converged state (8 atoms, 432 k-points, 3,456-point k-mesh for the non-self-consistent bands, spin-polarised): 2.5 min on 4 vCPUs (Intel Xeon).", "Together these used 12 vCPU-minutes."]}}